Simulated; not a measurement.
{"formula": "Ca2NiTeO6", "space_group": "P2_1/c", "property": "phonon spectrum", "method": {"name": "harmonic phonons by finite displacements in r²SCAN+U", "program": "The DFT code for the forces and phonopy 4.13 for the interpolation, with our own scripts for the force constants and sums", "known_error": "In our tests of r²SCAN on magnetic insulators, mostly with a U, the highest optical frequency at Γ, without any longitudinal shift, was typically 1% from the measured one and at worst 35% (17 crystals), and the entropy, which lacks the spins' part, up to 22% too low (4)."}, "notes": ["The force constants are from frozen waves at 8 distinct wavevectors, on a superlattice that is at least 10 Å across.", "Its magnetic state has less symmetry than its space group, as has any distortion that comes with it, which can split modes, and where it makes two kinds of one named point, the softer is listed.", "The LO–TO splitting is from Born charges and ε∞ found by perturbation theory with PBEsol+U, on the crystal as relaxed in PBEsol+U, with a U of 6.2 eV on Ni, so the longitudinal modes and the highest frequency are less sure than the rest.", "The optical frequencies at Γ are without the shift of the longitudinal modes.", "The sums over the modes are given whether or not the crystal survives to each temperature, and leave out anharmonicity, thermal expansion and the spins' part.", "An instability between the calculated wavevectors could be missed, as could a weak one to a uniform strain.", "The Debye temperature is that of a Debye spectrum with the same mean frequency, and can lie far from the usual one, which rests on the sound waves.", "The dispersion's lines are in the reciprocal axes of the conventional cell, and run from Γ up to the wave that doubles the primitive cell. A point with * is interpolated, which is least sure for the lowest branches, and can make a real mode imaginary. At ζ = 0 the longitudinal modes have their shift for that direction. The moments make some equivalent directions unlike. Each line is only one of those, and its indices don't say which.", "Wavevectors q are in the reciprocal axes of the conventional cell.", "The values leave out spin–orbit coupling.", "The remaining notes are on the crystal's structure and ground state.", "In our tests on oxides of divalent Mn or Ni, the gap in r²SCAN with a U was mostly too narrow, by up to 1.8 eV.", "r²SCAN+U can choose the wrong magnetic order, or give one to a crystal that really has none."], "values": {"has_imaginary_modes": false, "highest_frequency_cm-1": 738, "optical_frequencies_at_gamma_cm-1": [107, 128, 157, 162, 163, 167, 173, 176, 179, 190, 192, 201, 206, 211, 220, 221, 221, 230, 236, 241, 257, 258, 259, 264, 272, 293, 308, 314, 320, 323, 339, 371, 374, 386, 388, 410, 419, 423, 447, 454, 455, 459, 466, 484, 500, 573, 579, 579, 629, 629, 645, 647, 648, 651, 702, 707, 716], "highest_longitudinal_frequency_at_gamma_cm-1": 729, "frequencies_at_zone_boundary_cm-1": {"q = (0, 0, 1/2)": [77, 77, 87, 87, 133, 133, 147, 147, 168, 168, 188, 188, 194, 194, 200, 200, 214, 214, 220, 220, 242, 242, 250, 250, 267, 267, 278, 278, 300, 300, 312, 312, 336, 336, 371, 371, 391, 391, 422, 422, 441, 441, 463, 463, 474, 474, 499, 499, 576, 576, 608, 608, 630, 630, 646, 646, 711, 711, 728, 728], "q = (0, 1/2, 0)": [95, 95, 115, 115, 137, 137, 143, 143, 162, 163, 169, 169, 179, 180, 191, 191, 205, 205, 230, 230, 238, 238, 246, 246, 274, 274, 280, 280, 298, 298, 317, 318, 356, 356, 368, 368, 398, 398, 428, 428, 446, 446, 447, 447, 470, 470, 502, 502, 596, 596, 605, 605, 627, 627, 648, 648, 708, 708, 729, 729], "q = (0, 1/2, 1/2)": [97, 97, 108, 108, 110, 110, 140, 140, 160, 160, 168, 168, 204, 204, 212, 212, 222, 222, 222, 222, 238, 238, 244, 244, 260, 260, 283, 284, 295, 295, 318, 319, 345, 346, 372, 372, 404, 404, 421, 422, 428, 429, 456, 456, 488, 488, 490, 490, 604, 604, 607, 607, 623, 623, 628, 628, 711, 711, 738, 738], "q = (1/2, 0, 1/2)": [98, 98, 107, 107, 137, 137, 149, 149, 154, 154, 162, 162, 187, 187, 205, 205, 212, 213, 226, 226, 239, 240, 246, 246, 264, 264, 267, 267, 302, 302, 322, 322, 337, 337, 366, 367, 406, 406, 413, 413, 424, 424, 455, 455, 493, 493, 517, 517, 597, 597, 601, 601, 615, 615, 648, 648, 710, 710, 727, 727], "q = (1/2, 0, 0)": [101, 108, 108, 117, 121, 122, 130, 149, 149, 155, 163, 174, 200, 203, 208, 209, 217, 217, 217, 220, 236, 244, 247, 257, 257, 260, 268, 276, 281, 295, 321, 327, 338, 339, 363, 365, 402, 407, 411, 413, 424, 426, 454, 460, 500, 501, 504, 512, 595, 599, 607, 612, 613, 617, 627, 631, 712, 712, 734, 737], "q = (1/2, 1/2, 1/2)": [103, 103, 115, 115, 140, 140, 154, 154, 163, 163, 165, 165, 178, 178, 182, 183, 193, 193, 205, 205, 233, 233, 243, 243, 265, 265, 268, 268, 321, 322, 330, 330, 350, 351, 386, 386, 393, 393, 425, 425, 436, 437, 451, 452, 487, 487, 505, 506, 582, 582, 636, 636, 639, 640, 652, 652, 697, 698, 709, 710], "q = (1/2, 1/2, 0)": [118, 118, 123, 123, 135, 135, 139, 139, 146, 146, 158, 158, 180, 180, 188, 188, 197, 197, 227, 227, 231, 231, 240, 240, 262, 262, 280, 280, 313, 313, 342, 343, 350, 351, 373, 373, 392, 392, 419, 419, 440, 441, 449, 450, 493, 493, 501, 501, 602, 602, 612, 612, 638, 638, 641, 641, 706, 706, 717, 717]}, "dispersion_cm-1": {"(ζ, 0, 0)": {"ζ = 0": [0, 0, 0, 107, 130, 157, 162, 164, 167, 173, 176, 179, 190, 194, 201, 206, 215, 220, 221, 221, 236, 241, 257, 258, 259, 264, 264, 287, 293, 308, 314, 320, 323, 339, 371, 374, 386, 388, 414, 419, 447, 454, 455, 459, 466, 484, 500, 516, 573, 579, 579, 629, 629, 645, 647, 651, 702, 707, 716, 726], "ζ = 1/4*": [68, 69, 115, 118, 124, 135, 144, 150, 157, 168, 169, 171, 188, 191, 197, 206, 209, 213, 224, 225, 229, 244, 251, 259, 268, 269, 274, 281, 289, 302, 318, 321, 333, 335, 367, 368, 395, 397, 418, 420, 425, 431, 458, 460, 481, 494, 504, 517, 583, 587, 590, 623, 625, 628, 638, 640, 707, 713, 722, 733], "ζ = 1/2": [101, 108, 108, 117, 121, 122, 130, 149, 149, 155, 163, 174, 200, 203, 208, 209, 217, 217, 217, 220, 236, 244, 247, 257, 257, 260, 268, 276, 281, 295, 321, 327, 338, 339, 363, 365, 402, 407, 411, 413, 424, 426, 454, 460, 500, 501, 504, 512, 595, 599, 607, 612, 613, 617, 627, 631, 712, 712, 734, 737]}, "(0, ζ, 0)": {"ζ = 0": [0, 0, 0, 108, 128, 158, 162, 163, 167, 173, 176, 181, 190, 192, 201, 209, 211, 220, 221, 221, 230, 236, 245, 257, 258, 264, 272, 284, 298, 308, 314, 320, 324, 339, 374, 378, 388, 410, 419, 423, 440, 447, 455, 459, 466, 466, 484, 516, 573, 579, 579, 629, 645, 647, 648, 651, 702, 707, 716, 725], "ζ = 1/4*": [52, 63, 96, 112, 137, 147, 147, 156, 160, 169, 171, 178, 179, 189, 194, 197, 214, 214, 224, 224, 227, 242, 243, 257, 257, 272, 282, 284, 294, 304, 315, 321, 341, 349, 366, 375, 392, 408, 421, 433, 438, 441, 455, 457, 462, 470, 491, 511, 583, 587, 589, 617, 639, 640, 648, 650, 705, 712, 716, 729], "ζ = 1/2": [95, 95, 115, 115, 137, 137, 143, 143, 162, 163, 169, 169, 179, 180, 191, 191, 205, 205, 230, 230, 238, 238, 246, 246, 274, 274, 280, 280, 298, 298, 317, 318, 356, 356, 368, 368, 398, 398, 428, 428, 446, 446, 447, 447, 470, 470, 502, 502, 596, 596, 605, 605, 627, 627, 648, 648, 708, 708, 729, 729]}, "(0, 0, ζ)": {"ζ = 0": [0, 0, 0, 107, 133, 157, 162, 163, 167, 173, 176, 179, 190, 201, 206, 210, 211, 220, 221, 221, 231, 241, 257, 258, 259, 264, 270, 282, 293, 309, 314, 320, 323, 339, 371, 378, 386, 388, 419, 423, 444, 454, 455, 459, 466, 484, 492, 500, 573, 579, 579, 629, 630, 645, 648, 651, 702, 707, 716, 729], "ζ = 1/4*": [41, 46, 73, 101, 119, 144, 154, 161, 170, 179, 184, 188, 188, 196, 201, 205, 208, 215, 221, 226, 227, 243, 256, 259, 261, 269, 270, 280, 294, 308, 311, 315, 330, 339, 371, 374, 387, 390, 420, 423, 441, 447, 459, 462, 467, 481, 494, 500, 574, 578, 587, 629, 630, 635, 645, 647, 706, 715, 717, 730], "ζ = 1/2": [77, 77, 87, 87, 133, 133, 147, 147, 168, 168, 188, 188, 194, 194, 200, 200, 214, 214, 220, 220, 242, 242, 250, 250, 267, 267, 278, 278, 300, 300, 312, 312, 336, 336, 371, 371, 391, 391, 422, 422, 441, 441, 463, 463, 474, 474, 499, 499, 576, 576, 608, 608, 630, 630, 646, 646, 711, 711, 728, 728]}}, "density_of_states": {"bin_width_cm-1": 40, "percent_of_modes": [0, 1, 5, 10, 10, 11, 9, 6, 5, 5, 7, 5, 6, 0, 4, 7, 2, 4, 3]}, "mean_frequency_cm-1": 353, "mean_frequency_by_element_cm-1": {"Ca": 220, "Ni": 209, "Te": 265, "O": 436}, "debye_temperature_of_the_mean_frequency_K": 677, "widest_gap_cm-1": 50, "branch_groups": [{"branches": 48, "range_cm-1": [0, 523], "kinetic_energy_percent": {"O": 51, "Ca": 25, "Ni": 12, "Te": 11}}, {"branches": 8, "range_cm-1": [573, 652], "kinetic_energy_percent": {"O": 94}}, {"branches": 4, "range_cm-1": [697, 738], "kinetic_energy_percent": {"O": 94}}], "zero_point_energy_meV_per_atom": 65.6, "vibrational_free_energy_meV_per_atom": {"50 K": 66, "100 K": 64, "200 K": 56, "298 K": 40, "600 K": -44, "1000 K": -211}, "vibrational_entropy_J_per_K_mol_atoms": {"50 K": 0.8, "100 K": 4.0, "200 K": 11.9, "298 K": 18.8, "600 K": 33.9, "1000 K": 46.0}, "isochoric_heat_capacity_J_per_K_mol_atoms": {"50 K": 2.2, "100 K": 7.6, "200 K": 15.3, "298 K": 19.2, "600 K": 23.2, "1000 K": 24.3}, "isochoric_specific_heat_at_298_K_J_per_g_K": 0.531, "mean_on_site_force_constant_N_per_m": {"Ca": 132, "Ni": 170, "Te": 758, "O": 209}, "rms_displacement_along_one_axis_at_298_K_Å": {"Ca": 0.08, "Ni": 0.067, "Te": 0.053, "O": 0.081}, "rms_displacement_along_one_axis_at_0_K_Å": {"Ca": 0.047, "Ni": 0.039, "Te": 0.028, "O": 0.056}, "rms_displacement_by_axis_at_298_K_Å": {"Ca": {"a": 0.08, "b": 0.078, "c": 0.082}, "Ni": {"a": 0.068, "b": 0.067, "c": 0.066}, "Te": {"a": 0.054, "b": 0.053, "c": 0.054}, "O": {"a": 0.08, "b": 0.081, "c": 0.081}}}, "structure": {"cell": {"a": 5.419, "b": 5.567, "c": 9.386, "beta": 124.83}, "sites": [["Ca", "4e", 0.2349, 0.0532, 0.7483], ["Ni", "2a", 0, 0, 0], ["Te", "2d", 0.5, 0, 0.5], ["O", "4e", 0.1667, 0.1936, 0.4546], ["O", "4e", 0.2595, 0.7154, 0.4491], ["O", "4e", 0.353, 0.0306, 0.2595]], "relaxed_in": "r²SCAN+U (U = 2.4 eV on Ni)", "starting_structure": "a calculated one from the Alexandria database"}, "ground_state": {"method": "r²SCAN+U", "program": "dft", "energy_above_hull_meV_per_atom": 0, "magnetic_order": "antiferromagnetic"}, "notes_on_the_results": {"notes": ["The zone's boundary is listed only where a wave doubles the cell. The softest mode there has 39% of its kinetic energy on Te, 26% on O, 22% on Ca and 13% on Ni, and moves the atoms mostly along a.", "The forces are those of its calculated antiferromagnetic order at 0 K."]}, "run_times": {"this_property": ["r²SCAN+U single point, 289 runs (spin-polarised): from 43 s (40 atoms, 32 k-points) to 2.9 min (80 atoms, 16 k-points) on 16 vCPUs, summing to 6.6 h.", "PBEsol+U single point, 2 runs (40 atoms, spin-polarised): 18 s (24 k-points) and 51 s (96 k-points) on 16 vCPUs (AMD EPYC).", "PBEsol+U relaxation (40 atoms, 24 k-points, spin-polarised, 5 steps): 22 s on 16 vCPUs (AMD EPYC).", "PBEsol+U single point with band energies, 2 runs (40 atoms, 96 k-points, spin-polarised): 56 s (bands at 7 k-points) and 92 s (bands at 68 k-points) on 16 vCPUs (AMD EPYC).", "PBEsol+U DFPT permittivity and Born charges with their ground state (40 atoms, 32 k-points, further k-points of its own for the field's response, spin-polarised): 3.5 min on 16 vCPUs (AMD EPYC).", "phonopy, phonon spectrum and thermal properties from given force constants (20 atoms): 34 s on 4 vCPUs (Intel Xeon).", "phonopy, phonon density of states from given force constants (20 atoms): 13 s on 4 vCPUs (Intel Xeon).", "phonopy, phonon dispersion from given force constants (20 atoms): 2 s on 4 vCPUs (Intel Xeon).", "Together these used 108 vCPU-hours."]}}